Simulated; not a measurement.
{"formula": "C14H26CoO20S2", "space_group": "P-1", "property": "magnetic ordering temperature, exchange couplings and magnons", "method": {"name": "r²SCAN+U+rVV10 (U = 2.3 eV on Co) fit to collinear orders' energies, with a classical Monte Carlo", "program": "The DFT code and UppASD 6.0.2", "known_error": "On oxides and fluorides with a U it was mostly too low, and came within a quarter of the measured ordering temperature for 7 of 9 in our first test but only 1 of 11 in a second, where it gave 0.1 to 2 times the measured one, and it was far too high for a ferromagnetic iodide."}, "notes": ["These values belong to the calculated collinear order, which may well not be the real one, and another order would have others.", "The couplings are from the energies of collinear orders, with the relaxed crystal held. 14 runs were made, in cells of up to 126 atoms. The k-meshes have 8 to 16 points.", "The remaining notes are on the crystal's structure and ground state.", "In our tests on oxides, the gap in r²SCAN with a U missed measured ones by 0.5 eV on average, and was about as often too wide as too narrow.", "r²SCAN+U+rVV10 can choose the wrong magnetic order, or give one to a crystal that really has none."], "caution": "The crystal's structure or ground state is in some doubt; see the notes after the results.", "structure": {"cell": {"a": 6.894, "b": 6.958, "c": 13.657, "alpha": 91.68, "beta": 90.24, "gamma": 119.58}, "sites": [["Co", "1a", 0, 0, 0], ["H", "2i", 0.0972, 0.7327, 0.3452], ["H", "2i", 0.1036, 0.1352, 0.818], ["H", "2i", 0.0896, 0.2156, 0.3865], ["H", "2i", 0.1227, 0.9171, 0.8258], ["H", "2i", 0.2041, 0.4431, 0.0734], ["H", "2i", 0.1425, 0.6621, 0.5794], ["H", "2i", 0.1917, 0.4315, 0.9607], ["H", "2i", 0.2919, 0.1716, 0.6186], ["H", "2i", 0.3038, 0.8918, 0.081], ["H", "2i", 0.3361, 0.3276, 0.2437], ["H", "2i", 0.3699, 0.7237, 0.2043], ["H", "2i", 0.4126, 0.1493, 0.0883], ["H", "2i", 0.5412, 0.779, 0.1235], ["C", "2i", 0.258, 0.2438, 0.3932], ["C", "2i", 0.31, 0.6888, 0.5876], ["C", "2i", 0.3356, 0.2206, 0.4846], ["C", "2i", 0.3589, 0.7604, 0.4103], ["C", "2i", 0.3874, 0.6624, 0.6769], ["C", "2i", 0.3958, 0.3041, 0.3135], ["C", "2i", 0.4455, 0.7454, 0.5061], ["O", "2i", 0.0555, 0.3234, 0.7559], ["O", "2i", 0.0641, 0.6742, 0.7675], ["O", "2i", 0.131, 0.3399, 0.0176], ["O", "2i", 0.1486, 0.0533, 0.8613], ["O", "2i", 0.1559, 0.7301, 0.4119], ["O", "2i", 0.2023, 0.1687, 0.561], ["O", "2i", 0.2855, 0.0162, 0.0604], ["O", "2i", 0.3307, 0.6124, 0.8641], ["O", "2i", 0.3804, 0.7096, 0.1335], ["O", "2i", 0.468, 0.7965, 0.3344], ["S", "2i", 0.1986, 0.5657, 0.7734]], "relaxed_in": "r²SCAN+U+rVV10 (U = 2.3 eV on Co)", "starting_structure": "a measured one from the Crystallography Open Database"}, "values": {"curie_temperature_K": null}, "ground_state": {"method": "r²SCAN+U+rVV10", "program": "dft", "energy_above_hull_meV_per_atom": 102, "magnetic_order": "ferromagnetic", "kind_of_order_is_decided_in_this_method": false}, "notes_on_the_results": {"notes": ["They are fitted to E = −Σ J e·e over pairs of unit vectors, so a positive J favours parallel spins. There are 4 couplings, out to 13.7 Å, which take in those of longer bonds. Of the couplings, 1 is too small to tell from none, and taken as none. The fit misses the energies by 0.00 meV per spin, where those energies span 0.01 meV per spin. The spins are Co 3.0 μB, by the orders' net moments.", "No coupling reaches 0.01 meV, so its spins are as good as free, and there are no values.", "The remaining notes are on the crystal's structure and ground state.", "Its volume ends 6% smaller than in the measured structure from which it began. The calculation leaves out thermal and zero-point expansion.", "The magnetic order is undecided, since the lowest states are too close to rank with confidence."]}, "run_times": {"this_property": ["r²SCAN+U+rVV10 single point, 14 runs (126 atoms, spin-polarised): from 21 s to 70 s (both of those: 8 k-points) on 16 vCPUs (Intel Xeon), summing to 8.7 min."]}}